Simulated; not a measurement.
{"formula": "C14H20CoN10O8", "space_group": "P-1", "property": "band gap and magnetic moments under pressure", "method": {"name": "r²SCAN+rVV10, from cells of slightly less and more volume with the shape and atoms relaxed, at 0 K", "program": "dft", "known_error": "In our tests of r²SCAN on nine mostly stiff crystals without moments, the gap's dE/d ln V was on average 1.0 eV from the measured one and its dE/dP 7 meV per GPa, though a soft crystal's error per GPa can be many times that, and those tests say nothing of a magnet's slopes."}, "notes": ["Its molecules, chains or layers are only weakly bound to one another, so the modulus, and any slope per GPa, is rough.", "The remaining notes are on the crystal's structure and ground state.", "Without a U, the gap in r²SCAN+rVV10 of a compound with moments on an open d shell can be several times too narrow.", "r²SCAN+rVV10 can choose the wrong magnetic order, or give one to a crystal that really has none."], "caution": "Some of these results are doubtful; see the notes after them.", "values": {"gap_slope_with_pressure_meV_per_GPa": -31.7, "gap_slope_with_log_volume_eV": 0.83, "least_direct_gap_slope_with_log_volume_eV": 0.74, "log_moment_slope_with_log_volume": -0.02, "hydrostatic_bulk_modulus_GPa": 26.2}, "structure": {"cell": {"a": 6.926, "b": 7.959, "c": 9.216, "alpha": 86.08, "beta": 82.67, "gamma": 67.41}, "sites": [["Co", "1a", 0, 0, 0], ["C", "2i", 0.1867, 0.7669, 0.5468], ["C", "2i", 0.2106, 0.5554, 0.3762], ["C", "2i", 0.2724, 0.4206, 0.4865], ["C", "2i", 0.2814, 0.4796, 0.6235], ["C", "2i", 0.2802, 0.2189, 0.9661], ["C", "2i", 0.3701, 0.1841, 0.6231], ["C", "2i", 0.3915, 0.3163, 0.8596], ["O", "2i", 0.1131, 0.986, 0.1974], ["O", "2i", 0.1281, 0.1921, 0.926], ["O", "2i", 0.2711, 0.7891, 0.9151], ["O", "2i", 0.35, 0.175, 0.089], ["N", "2i", 0.1715, 0.729, 0.4109], ["N", "2i", 0.1924, 0.5205, 0.2402], ["N", "2i", 0.2385, 0.6514, 0.6596], ["N", "2i", 0.3284, 0.2349, 0.4881], ["N", "2i", 0.3432, 0.3265, 0.7105], ["H", "2i", 0.1366, 0.8924, 0.2788], ["H", "2i", 0.1542, 0.9085, 0.567], ["H", "2i", 0.1143, 0.6243, 0.173], ["H", "2i", 0.2087, 0.0507, 0.1921], ["H", "2i", 0.2244, 0.3908, 0.2124], ["H", "2i", 0.2567, 0.7423, 0.8212], ["H", "2i", 0.3469, 0.455, 0.8972], ["H", "2i", 0.4062, 0.8051, 0.9038], ["H", "2i", 0.4247, 0.045, 0.664], ["H", "2i", 0.4393, 0.7513, 0.1362]], "relaxed_in": "r²SCAN+rVV10", "starting_structure": "a measured one from the Crystallography Open Database"}, "ground_state": {"method": "r²SCAN+rVV10", "program": "dft", "energy_above_hull_meV_per_atom": 127, "band_gap_eV": 1.85, "magnetic_order": "ferromagnetic", "kind_of_order_is_decided_in_this_method": false}, "notes_on_the_results": {"notes": ["With 2% less and more volume (steps of 0.02 in ln V), and the shape and atoms relaxed, in the same magnetic order, the pressure changes by +0.55 and −0.49 GPa, which is a bulk modulus of 26.2 GPa. Each 1% of volume changes a by 0.43%, b by 0.07% and c by 0.15%, and the angles too.", "The r²SCAN+rVV10 gap changes by −17 meV when squeezed and by +17 meV when stretched, so dE/d ln V is 0.83 eV and dE/dP is −31.7 meV per GPa.", "The least direct gap changes by −15 meV when squeezed and by +15 meV when stretched, so its dE/d ln V is 0.74 eV and its dE/dP is −28.1 meV per GPa.", "The integral of the spin density's size, which is 0.06 μB per atom, changes by +0.05% when squeezed and by −0.04% when stretched, so d ln m/d ln V is −0.02. The net moment doesn't change.", "A slope of under 1 eV in the volume is within the method's error, so even its sign is unsure.", "The remaining notes are on the crystal's structure and ground state.", "The magnetic order is undecided, since the lowest states are too close to rank with confidence."]}, "run_times": {"this_property": ["r²SCAN+rVV10 relaxation in a fixed cell, 11 runs (53 atoms, 90 k-points, spin-polarised): from 79 s (1 step) to 13 min (11 steps) on 16 vCPUs (Intel Xeon), summing to 77 min.", "r²SCAN+rVV10 single point with band energies, 3 runs (53 atoms, 90 k-points, bands at 52 k-points, spin-polarised): 70 s to 2.0 min each on 16 vCPUs (Intel Xeon), summing to 4.9 min.", "Together these used 22 vCPU-hours."]}}